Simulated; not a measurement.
{"material": "amorphous B₂O₃ on monolayer MoSe₂", "family": "amorphous insulators on monolayer channels", "design": {"channel": "MoSe2", "host": "B", "guest": null, "share": 0.2, "nitrogen": 0}, "what": "one periodic stack of amorphous B₂O₃ and monolayer MoSe₂, with two interfaces", "formula": "Mo12B62H8O97Se24", "method": "A stack is periodic, with one perfect trigonal prismatic sheet of 12 formula units between the two faces of a film of the insulator. The film was melted and quenched alone by the learned potential PET-MAD, with every mass set to 25 u, and four hydrogens on each face, which extra anions balance (two H₂O in an oxide). Restraints kept it within 21 Å, the anions apart, and each hydrogen on an anion near its face. That potential, with D3's dispersion, laid the sheet on the film and set the stack's height. Then r²SCAN+rVV10 relaxed its atoms for up to about eight steps at Γ, and r²SCAN at one other k-point lined up the sheet and the film's middle by the potentials at their atoms. The insulator's edges are medians over 6 cells of the glass alone, which PET-MAD quenched and r²SCAN relaxed. They are from PBE0 with 1/ε∞ of exact exchange, in one snapshot of PET-MAD's zero-point and 300 K vibrations. The sheet is cut from the 2H crystal, as r²SCAN+rVV10 relaxes that. Its edges are the free sheet's in HSE06, each moved as spin–orbit coupling moves r²SCAN's. The code is our DFT code, but for the crystal, the spin–orbit shifts and the glass's ε∞, which are VASP's.", "check_against_measurements": {"summary": "This method failed its check, against 20 barriers for holes by photoemission on MoS₂ and WS₂ of one or more layers. A change of insulator was 1.31 eV off (root mean square), where 0.5 was allowed and predicting no change gives 1.28. The values were 1.0 eV off, and the worst, one each of TiO₂ and ZnO, 2.5 eV. Three changes of channel on silica were 0.95 eV off, against 0.57. Six conduction edges by internal photoemission were from 0.4 eV too low to 1.4 eV too high. These figures are from before hydrogen was tethered to the anions in the melt. The channel's gap, which the barrier for electrons subtracts, is unchecked, as are the density, the permittivity and the bonds.", "properties": {}}, "caveats": ["The barriers rest on the dipoles of the film's faces, which the potential and the assumed amount of hydrogen set, and the standard errors leave that out. The potential feels no long-range field, and nothing keeps a film unpolarised. So a stack's barriers are for the film's middle, between faces whose own can differ by 2 eV. An insulator that is grown on a sheet may meet it quite differently, and its screening of the sheet's gap isn't included.", "A stack has a gap if r²SCAN gives it over 0.3 eV at its one k-point. The others are averaged in, and the mean is unsound if they are the majority.", "By our own rule, a cell is partly crystallised if its cations' strongest Bragg peak is over half a perfect crystal's. Glassy ones have 0.15 to 0.4 of it, and some lie between.", "The hybrid's gaps of these glasses can miss those of real films by about 2 eV either way. Silica's is 9.9 eV against a measured 8.9 (Afanas'ev and Stesmans, 2000).", "The quick quench leaves defects in some films, such as molecules of water, or silicon with under four anions."], "this_stack": {"electron_barrier_ev": 3.244, "hole_barrier_ev": 5.341, "r2scan_gap_at_one_k_point_ev": 1.992}, "mean_of_all_stacks": {"electron_barrier_ev": 3.11, "hole_barrier_ev": 5.475, "percent_with_a_gap": 100.0}, "partly_crystallised": false, "strongest_bragg_peak_of_the_cations": 0.166, "closest_pair_across_without_hydrogen": {"atoms": "Se–B", "angstrom": 2.84}, "hydrogens_on_no_anion": 0, "oxygens_with_two_or_more_hydrogens": 1, "quench_ps": 14.1, "structure_from_learned_potential": {"lattice_angstrom": [[11.46, 0.0, 0.0], [-5.73, 9.924, 0.0], [0.0, 0.0, 26.216]], "sites_fractional": [["Mo", 0.1495, 0.6565, 0.055], ["Se", 0.8168, 0.3237, 0.9934], ["Se", 0.8173, 0.3244, 0.1193], ["Mo", 0.3164, 0.9904, 0.0548], ["Se", 0.9836, 0.6566, 0.9917], ["Se", 0.9841, 0.6582, 0.118], ["Mo", 0.1495, 0.1564, 0.0539], ["Se", 0.8165, 0.824, 0.992], ["Se", 0.8173, 0.8233, 0.1182], ["Mo", 0.317, 0.4906, 0.0547], ["Se", 0.9813, 0.1564, 0.9919], ["Se", 0.9847, 0.1568, 0.1183], ["Mo", 0.484, 0.8239, 0.0552], ["Se", 0.1489, 0.4892, 0.9919], ["Se", 0.1508, 0.4906, 0.1182], ["Mo", 0.4846, 0.324, 0.0546], ["Se", 0.1501, 0.9896, 0.9909], ["Se", 0.1496, 0.9915, 0.1171], ["Mo", 0.6506, 0.6569, 0.0553], ["Se", 0.3178, 0.3243, 0.9913], ["Se", 0.3164, 0.3227, 0.1165], ["Mo", 0.8165, 0.9901, 0.0555], ["Se", 0.4844, 0.6577, 0.9921], ["Se", 0.4832, 0.6564, 0.1183], ["Mo", 0.6505, 0.1569, 0.056], ["Se", 0.3166, 0.8234, 0.9922], ["Se", 0.3162, 0.8235, 0.1176], ["Mo", 0.8173, 0.4909, 0.0556], ["Se", 0.485, 0.1566, 0.9919], ["Se", 0.4823, 0.157, 0.1183], ["Mo", 0.9835, 0.8235, 0.0546], ["Se", 0.6519, 0.4912, 0.992], ["Se", 0.6496, 0.49, 0.1183], ["Mo", 0.9834, 0.3234, 0.0556], ["Se", 0.6506, 0.9912, 0.9925], ["Se", 0.6502, 0.9897, 0.1188], ["O", 0.339, 0.7434, 0.2807], ["O", 0.0757, 0.3276, 0.7427], ["O", 0.1202, 0.2355, 0.8744], ["B", 0.0687, 0.7176, 0.6956], ["O", 0.091, 0.3456, 0.6523], ["B", 0.2447, 0.563, 0.5545], ["B", 0.9386, 0.5999, 0.2654], ["B", 0.0824, 0.1017, 0.5002], ["B", 0.9036, 0.4927, 0.6117], ["B", 0.0797, 0.1528, 0.408], ["O", 0.6785, 0.8749, 0.8102], ["O", 0.6943, 0.8443, 0.6868], ["O", 0.5684, 0.0376, 0.6871], ["B", 0.5883, 0.7046, 0.2677], ["O", 0.5056, 0.6776, 0.6369], ["O", 0.2268, 0.9204, 0.223], ["O", 0.7056, 0.446, 0.527], ["O", 0.0866, 0.9984, 0.5231], ["O", 0.8203, 0.3512, 0.4842], ["B", 0.3184, 0.3159, 0.3657], ["B", 0.4279, 0.9883, 0.3541], ["B", 0.4846, 0.4133, 0.5937], ["O", 0.6533, 0.0381, 0.4397], ["B", 0.8031, 0.3272, 0.7402], ["O", 0.379, 0.0453, 0.3197], ["B", 0.3478, 0.2887, 0.269], ["O", 0.2032, 0.4578, 0.5215], ["B", 0.0905, 0.4552, 0.6331], ["O", 0.4481, 0.8536, 0.4714], ["B", 0.1379, 0.7589, 0.779], ["O", 0.42, 0.4439, 0.6305], ["O", 0.4184, 0.1689, 0.4161], ["O", 0.0293, 0.1943, 0.3719], ["O", 0.8855, 0.7654, 0.3383], ["O", 0.6871, 0.2285, 0.874], ["O", 0.1702, 0.7168, 0.8233], ["O", 0.2726, 0.6205, 0.871], ["B", 0.8494, 0.6424, 0.6607], ["O", 0.5627, 0.8026, 0.2509], ["B", 0.8068, 0.7073, 0.2956], ["O", 0.4887, 0.8332, 0.8935], ["O", 0.0834, 0.0528, 0.7649], ["B", 0.2095, 0.8791, 0.3887], ["O", 0.5915, 0.1761, 0.2737], ["O", 0.7762, 0.7061, 0.6595], ["O", 0.004, 0.4862, 0.4324], ["O", 0.5614, 0.0388, 0.3564], ["B", 0.6395, 0.5152, 0.5217], ["O", 0.8939, 0.4394, 0.5644], ["O", 0.6515, 0.554, 0.3757], ["O", 0.4111, 0.4226, 0.3909], ["O", 0.6384, 0.9706, 0.525], ["O", 0.1304, 0.7962, 0.6539], ["B", 0.7927, 0.206, 0.8681], ["O", 0.1115, 0.8086, 0.5393], ["B", 0.382, 0.7321, 0.8831], ["B", 0.5299, 0.5456, 0.383], ["B", 0.4668, 0.1762, 0.3001], ["O", 0.0224, 0.1362, 0.6916], ["O", 0.7818, 0.2249, 0.7074], ["O", 0.1338, 0.6942, 0.7347], ["B", 0.5826, 0.9529, 0.4771], ["O", 0.6482, 0.2409, 0.6411], ["B", 0.6049, 0.3801, 0.734], ["B", 0.7109, 0.4896, 0.3993], ["B", 0.6725, 0.9899, 0.8191], ["O", 0.1102, 0.8611, 0.7762], ["O", 0.5721, 0.0059, 0.7967], ["O", 0.2944, 0.2927, 0.3164], ["O", 0.671, 0.8008, 0.4486], ["O", 0.9189, 0.3978, 0.7678], ["B", 0.666, 0.1665, 0.6779], ["B", 0.6165, 0.786, 0.4007], ["O", 0.5771, 0.4598, 0.7644], ["B", 0.1029, 0.7361, 0.4965], ["O", 0.6441, 0.8909, 0.3713], ["O", 0.9201, 0.4797, 0.2822], ["O", 0.679, 0.6154, 0.4856], ["O", 0.3407, 0.6895, 0.5382], ["O", 0.7153, 0.7436, 0.2826], ["B", 0.4314, 0.9814, 0.6941], ["O", 0.8461, 0.5499, 0.4015], ["O", 0.1962, 0.9808, 0.4131], ["B", 0.24, 0.3155, 0.867], ["O", 0.6301, 0.3628, 0.4187], ["O", 0.4608, 0.7749, 0.7719], ["B", 0.0097, 0.4485, 0.3057], ["B", 0.9439, 0.3797, 0.4654], ["B", 0.1103, 0.3302, 0.5081], ["O", 0.0866, 0.9723, 0.848], ["B", 0.4647, 0.5559, 0.6601], ["O", 0.5204, 0.6574, 0.384], ["B", 0.1249, 0.8344, 0.2548], ["O", 0.9894, 0.4836, 0.6458], ["O", 0.9327, 0.6595, 0.7003], ["B", 0.0189, 0.8108, 0.3358], ["O", 0.6456, 0.8976, 0.6067], ["O", 0.9634, 0.3241, 0.3246], ["O", 0.8294, 0.5536, 0.6224], ["O", 0.3285, 0.8839, 0.3824], ["B", 0.6639, 0.0221, 0.386], ["B", 0.6465, 0.8797, 0.5552], ["B", 0.5283, 0.2702, 0.39], ["O", 0.5284, 0.4877, 0.55], ["O", 0.0878, 0.7789, 0.3706], ["O", 0.1315, 0.2259, 0.5219], ["O", 0.7938, 0.1332, 0.3668], ["B", 0.8, 0.8214, 0.6857], ["O", 0.5117, 0.3107, 0.6005], ["O", 0.0626, 0.6978, 0.2466], ["B", 0.4744, 0.901, 0.7697], ["B", 0.2857, 0.1122, 0.4104], ["O", 0.088, 0.8878, 0.2936], ["O", 0.1429, 0.5487, 0.3095], ["O", 0.1919, 0.5458, 0.6023], ["O", 0.9823, 0.6635, 0.4717], ["B", 0.5613, 0.2898, 0.6442], ["O", 0.8319, 0.624, 0.2656], ["B", 0.3376, 0.7619, 0.4968], ["B", 0.8031, 0.4133, 0.5254], ["O", 0.7737, 0.0889, 0.8463], ["O", 0.3844, 0.9174, 0.7396], ["O", 0.3526, 0.9938, 0.658], ["B", 0.0075, 0.0327, 0.7222], ["O", 0.0304, 0.0819, 0.4508], ["O", 0.7069, 0.3609, 0.7498], ["B", 0.2508, 0.6084, 0.2783], ["O", 0.5304, 0.2788, 0.3385], ["B", 0.3665, 0.4924, 0.2468], ["B", 0.4559, 0.8226, 0.2538], ["B", 0.9453, 0.5676, 0.4341], ["B", 0.9211, 0.2133, 0.3559], ["B", 0.6698, 0.7303, 0.4906], ["O", 0.2288, 0.1995, 0.3998], ["B", 0.5325, 0.5481, 0.7542], ["B", 0.0588, 0.2687, 0.6959], ["B", 0.1856, 0.6074, 0.8302], ["B", 0.0412, 0.4061, 0.7701], ["O", 0.2721, 0.5301, 0.2432], ["O", 0.9181, 0.2981, 0.8849], ["B", 0.569, 0.7648, 0.79], ["O", 0.1347, 0.4904, 0.8052], ["O", 0.4021, 0.2106, 0.2601], ["O", 0.2139, 0.7366, 0.4782], ["B", 0.0915, 0.9602, 0.7969], ["O", 0.3355, 0.3651, 0.2318], ["O", 0.1936, 0.983, 0.5994], ["O", 0.4636, 0.5456, 0.7118], ["O", 0.5677, 0.646, 0.7904], ["O", 0.4675, 0.933, 0.2287], ["B", 0.1297, 0.9309, 0.5541], ["O", 0.0015, 0.3043, 0.4788], ["O", 0.5328, 0.3279, 0.6902], ["O", 0.6674, 0.7775, 0.5381], ["B", 0.6121, 0.8035, 0.6437], ["B", 0.2255, 0.9216, 0.6379], ["O", 0.9204, 0.902, 0.7079], ["O", 0.3665, 0.3985, 0.8565], ["O", 0.4931, 0.5702, 0.2673], ["H", 0.5573, 0.0963, 0.2511], ["H", 0.2639, 0.0126, 0.235], ["H", 0.6283, 0.1499, 0.3032], ["H", 0.3786, 0.9259, 0.2269], ["H", 0.0725, 0.046, 0.8575], ["H", 0.7167, 0.3162, 0.8883], ["H", 0.9846, 0.2701, 0.8795], ["H", 0.433, 0.4123, 0.882]]}, "structure_after_r2scan": {"lattice_angstrom": [[11.46, 0.0, 0.0], [-5.73, 9.924, 0.0], [0.0, 0.0, 26.216]], "sites_fractional": [["Mo", 0.1144, 0.5801, 0.0527], ["Se", 0.7813, 0.2469, 0.9892], ["Se", 0.7823, 0.248, 0.1157], ["Mo", 0.2822, 0.9157, 0.0524], ["Se", 0.9487, 0.5805, 0.9887], ["Se", 0.9478, 0.5806, 0.1158], ["Mo", 0.1143, 0.0809, 0.0511], ["Se", 0.7823, 0.7479, 0.9888], ["Se", 0.7827, 0.7478, 0.1158], ["Mo", 0.2819, 0.4146, 0.0524], ["Se", 0.9477, 0.0813, 0.988], ["Se", 0.9498, 0.0817, 0.1154], ["Mo", 0.4503, 0.749, 0.0526], ["Se", 0.1158, 0.4151, 0.9891], ["Se", 0.115, 0.4139, 0.116], ["Mo", 0.4491, 0.2479, 0.0522], ["Se", 0.1154, 0.9138, 0.9883], ["Se", 0.1142, 0.9154, 0.1149], ["Mo", 0.6159, 0.5811, 0.0524], ["Se", 0.2829, 0.2487, 0.9885], ["Se", 0.2799, 0.2455, 0.1146], ["Mo", 0.7831, 0.9149, 0.0524], ["Se", 0.4494, 0.5819, 0.9891], ["Se", 0.4493, 0.5813, 0.1159], ["Mo", 0.6151, 0.0806, 0.0525], ["Se", 0.2813, 0.7475, 0.9904], ["Se", 0.282, 0.7481, 0.1157], ["Mo", 0.7817, 0.4145, 0.0522], ["Se", 0.4493, 0.0816, 0.9889], ["Se", 0.4487, 0.0814, 0.116], ["Mo", 0.9487, 0.7474, 0.052], ["Se", 0.6155, 0.4147, 0.9888], ["Se", 0.6154, 0.4143, 0.1159], ["Mo", 0.949, 0.2479, 0.0521], ["Se", 0.6175, 0.9153, 0.9893], ["Se", 0.6174, 0.915, 0.1159], ["O", 0.3467, 0.699, 0.2764], ["O", 0.0945, 0.385, 0.7347], ["O", 0.131, 0.2809, 0.869], ["B", 0.0845, 0.7735, 0.6895], ["O", 0.0689, 0.377, 0.6446], ["B", 0.2231, 0.5627, 0.5465], ["B", 0.9523, 0.5776, 0.2528], ["B", 0.1006, 0.1201, 0.4962], ["B", 0.8752, 0.5226, 0.6146], ["B", 0.1102, 0.1626, 0.3988], ["O", 0.6864, 0.9325, 0.8287], ["O", 0.6907, 0.8892, 0.6939], ["O", 0.5836, 0.0839, 0.6942], ["B", 0.6097, 0.6828, 0.2699], ["O", 0.4917, 0.7162, 0.6504], ["O", 0.2448, 0.9006, 0.2211], ["O", 0.6267, 0.4077, 0.5384], ["O", 0.1344, 0.0291, 0.5126], ["O", 0.7564, 0.3205, 0.4998], ["B", 0.3325, 0.2941, 0.3498], ["B", 0.4563, 0.977, 0.3463], ["B", 0.4485, 0.4328, 0.6152], ["O", 0.6691, 0.0333, 0.4382], ["B", 0.8283, 0.397, 0.7424], ["O", 0.4123, 0.0321, 0.3096], ["B", 0.3908, 0.2688, 0.255], ["O", 0.1789, 0.4459, 0.5204], ["B", 0.068, 0.4869, 0.6256], ["O", 0.4563, 0.8573, 0.4679], ["B", 0.1613, 0.815, 0.7716], ["O", 0.4009, 0.4806, 0.6527], ["O", 0.4442, 0.1729, 0.3991], ["O", 0.0614, 0.2079, 0.3626], ["O", 0.9009, 0.6983, 0.333], ["O", 0.7284, 0.3264, 0.8602], ["O", 0.1889, 0.7698, 0.816], ["O", 0.2759, 0.6704, 0.8702], ["B", 0.8462, 0.6882, 0.6643], ["O", 0.5828, 0.781, 0.255], ["B", 0.8243, 0.6715, 0.2888], ["O", 0.4624, 0.9029, 0.8947], ["O", 0.1026, 0.107, 0.76], ["B", 0.2346, 0.8621, 0.3847], ["O", 0.6238, 0.1428, 0.2619], ["O", 0.7685, 0.7468, 0.6687], ["O", 0.9645, 0.4846, 0.464], ["O", 0.5907, 0.0317, 0.3522], ["B", 0.5807, 0.4966, 0.5365], ["O", 0.8435, 0.4528, 0.5701], ["O", 0.6445, 0.5431, 0.3824], ["O", 0.4041, 0.4093, 0.374], ["O", 0.6352, 0.9763, 0.5257], ["O", 0.1433, 0.8512, 0.6474], ["B", 0.8233, 0.2883, 0.8646], ["O", 0.1781, 0.8594, 0.5383], ["B", 0.3664, 0.7903, 0.8869], ["B", 0.5208, 0.531, 0.3826], ["B", 0.5059, 0.158, 0.2867], ["O", 0.018, 0.1792, 0.6899], ["O", 0.7906, 0.2797, 0.7157], ["O", 0.1533, 0.7496, 0.7268], ["B", 0.5906, 0.9543, 0.4758], ["O", 0.6409, 0.2911, 0.6558], ["B", 0.6254, 0.4439, 0.7463], ["B", 0.7133, 0.4877, 0.4055], ["B", 0.6873, 0.0532, 0.8304], ["O", 0.1349, 0.9185, 0.7686], ["O", 0.5921, 0.0674, 0.8027], ["O", 0.3267, 0.2564, 0.302], ["O", 0.6533, 0.7865, 0.4569], ["O", 0.9512, 0.4672, 0.7651], ["B", 0.6727, 0.2173, 0.6882], ["B", 0.6043, 0.7649, 0.4077], ["O", 0.6082, 0.5306, 0.7767], ["B", 0.1319, 0.7699, 0.4985], ["O", 0.6427, 0.8657, 0.3751], ["O", 0.9278, 0.4558, 0.2704], ["O", 0.6283, 0.5929, 0.4991], ["O", 0.3341, 0.6782, 0.5284], ["O", 0.7362, 0.7175, 0.285], ["B", 0.4458, 0.0274, 0.701], ["O", 0.828, 0.5742, 0.4303], ["O", 0.2267, 0.9717, 0.4049], ["B", 0.2517, 0.3635, 0.8661], ["O", 0.6661, 0.3533, 0.4036], ["O", 0.4775, 0.8318, 0.7839], ["B", 0.0067, 0.418, 0.298], ["B", 0.8892, 0.3628, 0.4878], ["B", 0.073, 0.3179, 0.5156], ["O", 0.1202, 0.03, 0.8424], ["B", 0.4591, 0.6017, 0.6778], ["O", 0.5048, 0.6366, 0.3925], ["B", 0.1434, 0.8107, 0.2519], ["O", 0.9764, 0.5241, 0.643], ["O", 0.9501, 0.7196, 0.6961], ["B", 0.0371, 0.7673, 0.3349], ["O", 0.6419, 0.9205, 0.6102], ["O", 0.9372, 0.2983, 0.3228], ["O", 0.8078, 0.5887, 0.6283], ["O", 0.3534, 0.8709, 0.3731], ["B", 0.681, 0.0052, 0.3855], ["B", 0.6383, 0.8897, 0.5595], ["B", 0.5632, 0.263, 0.3736], ["O", 0.4822, 0.4909, 0.568], ["O", 0.1082, 0.7539, 0.374], ["O", 0.1001, 0.2156, 0.5261], ["O", 0.8224, 0.0935, 0.3697], ["B", 0.7963, 0.8663, 0.6927], ["O", 0.471, 0.3283, 0.6246], ["O", 0.0799, 0.6764, 0.2391], ["B", 0.4922, 0.9577, 0.7789], ["B", 0.3103, 0.1027, 0.3972], ["O", 0.1091, 0.8537, 0.295], ["O", 0.1431, 0.5039, 0.3016], ["O", 0.1588, 0.5686, 0.5896], ["O", 0.9997, 0.7018, 0.4858], ["B", 0.5436, 0.3246, 0.6645], ["O", 0.8473, 0.6051, 0.2503], ["B", 0.342, 0.7638, 0.4903], ["B", 0.737, 0.3936, 0.5363], ["O", 0.7891, 0.1564, 0.8556], ["O", 0.4007, 0.9685, 0.7473], ["O", 0.3675, 0.0378, 0.6643], ["B", 0.0129, 0.0816, 0.7218], ["O", 0.0653, 0.1155, 0.4451], ["O", 0.7459, 0.4489, 0.7503], ["B", 0.2582, 0.5643, 0.2736], ["O", 0.5749, 0.2664, 0.3227], ["B", 0.395, 0.4687, 0.2431], ["B", 0.4666, 0.7861, 0.2524], ["B", 0.9311, 0.5843, 0.4583], ["B", 0.9334, 0.1975, 0.3528], ["B", 0.6398, 0.718, 0.5008], ["O", 0.2444, 0.1814, 0.385], ["B", 0.5514, 0.6098, 0.7704], ["B", 0.0575, 0.313, 0.6905], ["B", 0.2061, 0.6619, 0.8249], ["B", 0.0701, 0.4677, 0.7641], ["O", 0.285, 0.4834, 0.2422], ["O", 0.9527, 0.3791, 0.8773], ["B", 0.5815, 0.8222, 0.8067], ["O", 0.1708, 0.5513, 0.7967], ["O", 0.4447, 0.1907, 0.2452], ["O", 0.222, 0.7493, 0.4717], ["B", 0.1176, 0.0167, 0.7913], ["O", 0.3882, 0.3565, 0.221], ["O", 0.2393, 0.0396, 0.5941], ["O", 0.4796, 0.6075, 0.7289], ["O", 0.5806, 0.703, 0.8083], ["O", 0.4742, 0.8919, 0.2256], ["B", 0.1812, 0.9772, 0.5491], ["O", 0.9468, 0.287, 0.5011], ["O", 0.5266, 0.3638, 0.7123], ["O", 0.647, 0.777, 0.547], ["B", 0.6054, 0.8396, 0.6518], ["B", 0.2513, 0.9743, 0.6362], ["O", 0.918, 0.9491, 0.7132], ["O", 0.3801, 0.4453, 0.8593], ["O", 0.5121, 0.5493, 0.2695], ["H", 0.5828, 0.0575, 0.2419], ["H", 0.2888, 0.992, 0.2345], ["H", 0.6614, 0.1223, 0.2925], ["H", 0.3863, 0.8869, 0.2224], ["H", 0.1043, 0.1019, 0.8533], ["H", 0.7655, 0.421, 0.8669], ["H", 0.0105, 0.3392, 0.8775], ["H", 0.4331, 0.5082, 0.8859]]}, "definitions": "The barrier for holes is the channel's valence edge less the insulator's, and that for electrons is the insulator's conduction edge less the channel's. By our own rule, the glass's valence edge passes over one filled level for every 20 anions, which in oxides usually puts it 0.2 to 0.7 eV under the highest, and with nitrogen can put it further. Its conduction edge passes over up to as many empty levels that are spread over fewer than ten atoms.", "run_times": ["r²SCAN and HSE06 on the channel in our DFT code, 2 runs (3 to 12 atoms): 10 to 58 s each on 16 vCPUs (AMD EPYC).", "melt, quench and vibrations of the glass with PET-MAD, 6 runs (130 atoms): 1,594 to 1,760 s each on 4 vCPUs (Intel Xeon).", "r²SCAN relaxation of the glass in our DFT code, 6 runs (130 atoms): 505 to 1,236 s each on 16 vCPUs (AMD EPYC, Intel Xeon).", "levels of the glass in our DFT code, once with HSE06 and twice with dielectric-dependent PBE0, 6 runs (130 atoms): 222 to 370 s each on 16 vCPUs (AMD EPYC, Intel Xeon).", "melt and quench of the film with PET-MAD, 16 runs (167 atoms): 1,559 to 3,298 s each on 4 vCPUs (AMD EPYC, Intel Xeon).", "relaxation of the sheet on the film with PET-MAD and D3, 16 runs (203 atoms): 794 to 1,612 s each on 4 vCPUs (AMD EPYC).", "r²SCAN+rVV10 relaxation of the stack in our DFT code, 16 runs (203 atoms): 76 to 154 s each on 16 vCPUs (AMD EPYC, Intel Xeon)."]}